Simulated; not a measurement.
{"formula": "Sr3Au2Ga3", "space_group": "Cmcm", "property": "Bader charges", "method": {"name": "r²SCAN, with Bader's analysis of the density", "program": "our DFT code", "known_error": "In our tests on over 100 crystals, our DFT code's and VASP's mean charges of an element differed by 0.01 e in the median, and by about 0.3 e at most, in perchlorates, where our DFT code's match a calculation with all the electrons."}, "notes": ["Sites are numbered by element in the order of the structure's list, and are given only where an element's atoms differ by 0.05 e or more.", "A Bader charge is not an oxidation state: in a salt it's usually smaller, and in an alloy it also counts how the atoms share the space.", "Our own script averages the atoms' charges, and gives any maximum of the density on a bond between two like atoms of a non-metal or metalloid to those atoms.", "Electrons between the atoms, as in an electride, count as an atom's unless the density has a maximum there.", "The values leave out spin–orbit coupling."], "structure": {"cell": {"a": 4.495, "b": 11.662, "c": 16.448}, "sites": [["Sr", "4c", 0, 0.0674, 0.25], ["Sr", "8f", 0, 0.3546, 0.0934], ["Au", "8f", 0, 0.3535, 0.6175], ["Ga", "4c", 0, 0.7776, 0.25], ["Ga", "8f", 0, 0.0739, 0.0531]], "relaxed_in": "r²SCAN", "starting_structure": "a calculated one from the Alexandria database"}, "values": {"mean_charges_e": {"Sr": 1.38, "Au": -1.31, "Ga": -0.51}, "charges_of_unlike_sites_e": {"Sr1": 1.34, "Sr2": 1.4, "Ga1": -0.72, "Ga2": -0.4}, "mean_basin_volumes_Å3": {"Sr": 20.8, "Au": 33.4, "Ga": 28.8}}, "ground_state": {"method": "r²SCAN", "program": "our DFT code", "energy_above_hull_meV_per_atom": 64, "magnetic_order": "none"}, "run_times": {"this_property": ["Our DFT code, r²SCAN single point with Bader charges (16 atoms, 216 k-points): 35 s on 16 vCPUs (Intel Xeon)."]}}